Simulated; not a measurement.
{"formula": "SrGaO2Cl", "space_group": "C2/m", "property": "effective masses", "method": {"name": "r²SCAN without spin–orbit coupling or phonons, as the bare bands' conductivity masses, averaged over each edge's carriers at 300 K", "program": "The DFT code and BoltzTraP2 26.3.1", "known_error": "We have no test on bands as narrow as its holes', whose masses depend strongly on the functional, and whose real carriers often hop as small polarons, while in our tests the electrons' masses of 12 semiconductors were 8% off HSE06's."}, "notes": ["A carrier's mass is the harmonic mean over directions.", "The distance to the next band is the least at one k-point, among the states within 0.1 eV of the edge.", "Values are capped at 50 mₑ. A heavier mass is only rough, and the interpolation's noise can make it far too light.", "Coordinates of k are in the reciprocal axes of the conventional cell.", "The remaining notes are on the crystal's structure and ground state.", "The gap in r²SCAN is typically 20 to 30% too narrow, by our tests."], "structure": {"cell": {"a": 9.898, "b": 3.945, "c": 9.346, "beta": 102.5}, "sites": [["Sr", "4i", 0.1047, 0, 0.2875], ["Ga", "4i", 0.361, 0, 0.9983], ["O", "4i", 0.1859, 0, 0.0456], ["O", "4i", 0.4771, 0, 0.8541], ["Cl", "4i", 0.165, 0, 0.6223]], "relaxed_in": "r²SCAN", "starting_structure": "a calculated one from the Open Quantum Materials Database"}, "values": {"electron_mass_mₑ": 0.43, "electron_masses_by_direction_mₑ": {"at 2° from the normal to the ab plane": 0.52, "across that direction": 0.39}, "electron_density_of_states_mass_mₑ": 0.42, "effective_density_of_conduction_states_at_300_K_per_cm3": 6.9e+18, "conduction_bottom_at": "Γ", "distance_to_the_next_conduction_band_eV": 2.04, "hole_mass_mₑ": 5.3, "hole_masses_by_direction_mₑ": {"along b": 2.0, "along a": 16, "normal to the ab plane": "over 50"}, "hole_density_of_states_mass_mₑ": 13, "effective_density_of_valence_states_at_300_K_per_cm3": 1.2e+21, "valence_top_at": "near k = (0.04, 0.47, 0.04)", "distance_to_the_next_valence_band_eV": 0.0}, "ground_state": {"method": "r²SCAN", "program": "dft", "energy_above_hull_meV_per_atom": 24, "magnetic_order": "none"}, "notes_on_the_results": {"notes": ["Holes, whose edge lies at a point near k = (0.04, 0.47, 0.04): 1.97 mₑ along b, 16.4 along a and 690 normal to the ab plane, with a harmonic mean of 5.26. Their density-of-states mass, with all bands and valleys, is 13.4 mₑ. At the edge's own wavevector, the next band lies 0.13 eV lower. Among the states within 0.1 eV of the edge, that vertical distance falls to zero."]}, "run_times": {"this_property": ["r²SCAN single point with band energies, 2 runs (10 atoms, 48 k-points): 6 s (bands at 1 k-point) and 13 s (bands at 112 k-points) on 4 vCPUs (Intel Xeon).", "r²SCAN single point with band energies, 4 runs (10 atoms, 48 k-points): from 9 s to 15 s (both of those: bands at 320 k-points) on 16 vCPUs (Intel Xeon), summing to 46 s.", "BoltzTraP2, band interpolation and Boltzmann transport (10 atoms, 3 bands, 623 irreducible k-points): 7 s on 4 vCPUs (AMD EPYC).", "Together these used 14 vCPU-minutes."]}}